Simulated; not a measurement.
{"formula": "CaCO3", "space_group": "Pnma", "property": "relaxed structure and ground state", "method": {"name": "HSEsol", "program": "dft", "in_general": "The crystal is relaxed with density functional theory in a plane-wave PAW code, using HSEsol, a hybrid of PBEsol with a quarter of exact exchange at short range, with spin. DFT starts from a learned potential's guess (PET-MAD or PET-OMat) where that lies near the starting structure, and from the starting structure too where the guess goes far. A few collinear magnetic orders are tried wherever a moment survives, and the relaxation keeps the starting symmetry unless such an order lowers it. All this is at 0 K, for perfectly ordered crystals, without zero-point energy, spin–orbit coupling, a Hubbard U or long-range dispersion forces. Here r²SCAN relaxes each crystal first and searches its magnetic orders. HSEsol then relaxes it again on a coarser k-mesh, and its energy is corrected to the usual mesh by the change that r²SCAN shows between the two. In HSE06, where we tested it, that leaves an error of about 2 meV per atom in an insulator, and up to 20 in a metal. Where both functionals give a crystal no moments and a gap of over 0.15 eV, and r²SCAN shows that the coarser mesh displaces its structure, that is corrected in the same way.", "caveats": ["HSEsol keeps HSE06's screening length, which HSE06's authors chose partly by its agreement with 13 solids' measured band gaps, and this crystal may have been among them."]}, "structure": {"cell": {"a": 5.649, "b": 4.917, "c": 7.892}, "sites": [["Ca", "4c", 0.2406, 0.25, 0.085], ["C", "4c", 0.0861, 0.25, 0.7382], ["O", "4c", 0.0961, 0.25, 0.5775], ["O", "8d", 0.0883, 0.0257, 0.8199]], "relaxed_in": "HSEsol", "starting_structure": "a measured one from the Crystallography Open Database", "before_relaxation": {"space_group": "Pnma", "cell": {"a": 5.743, "b": 4.962, "c": 7.969}, "sites": [["Ca", "4c", 0.2401, 0.25, 0.085], ["C", "4c", 0.0824, 0.25, 0.7381], ["O", "4c", 0.0945, 0.25, 0.5776], ["O", "8d", 0.0873, 0.025, 0.8199]]}}, "values": {"volume_Å3_per_atom": 10.96, "density_g_per_cm3": 3.03, "formation_energy_eV_per_atom": -2.409, "band_gap_eV": 6.17, "least_direct_gap_eV": 6.18, "magnetic_order": "none"}, "measured": ["Measured at an unlisted temperature: a = 5.743 Å, b = 4.962 Å and c = 7.969 Å (Caspi et al., Acta Crystallographica B, 2005; COD 2100187). The relaxed volume is 3.5% smaller. In the measured cell, the relaxed fractional coordinates put every atom within 0.03 Å of its measured place."], "notes_on_the_results": {"notes": ["Relaxed CaCO₃: space group Pnma, 20 atoms in the primitive cell, 10.96 Å³ per atom, 3.03 g/cm³", "Neighbours: Ca has 9 O at 2.38 to 2.63 Å. C has 3 O (1 at 1.27 and 2 at 1.28 Å). O1 has 1 C at 1.27 Å and 3 Ca (1 at 2.38 and 2 at 2.63 Å). O2 has 1 C at 1.28 Å and 3 Ca (1 at 2.42, 1 at 2.49 and 1 at 2.52 Å). The shortest Ca–C distance is 2.87 Å and Ca–Ca 3.84 Å.", "Formation energy: −2.409 eV per atom, from fcc Ca (space group Fm-3m), graphite (space group P6_3/mmc) and O₂ molecules.", "Magnetism: no moments.", "r²SCAN had relaxed the crystal to 11.21 Å³ per atom.", "Band gap (HSEsol): 6.17 eV, indirect, from a point near k = (0.4, 0, 0) to Γ. The least direct gap is 6.18 eV, at Γ. On this structure r²SCAN's gap is 4.93 eV, and its least direct gap is 4.94 eV. Here k is in the reciprocal axes of the conventional cell."]}, "run_times": {"this_calculation": ["r²SCAN single point, 4 runs (20 atoms): from 3 s (18 k-points) to 21 s (54 k-points, spin-polarised) on 4 vCPUs (AMD EPYC), summing to 45 s.", "r²SCAN relaxation (20 atoms, 54 k-points, 8 steps): 15 s on 16 vCPUs (AMD EPYC).", "HSEsol relaxation (20 atoms, 18 k-points, 5 steps): 87 s on 16 vCPUs (AMD EPYC).", "r²SCAN single point with band energies (20 atoms, 54 k-points, bands at 72 k-points): 6 s on 16 vCPUs (AMD EPYC).", "r²SCAN single point with band energies (20 atoms, 54 k-points, bands at 11 k-points): 6 s on 4 vCPUs (AMD EPYC).", "HSEsol single point with band energies (20 atoms, 24 k-points, bands at 1 k-point): 18 s on 16 vCPUs (AMD EPYC).", "Together these used 37 vCPU-minutes."]}}